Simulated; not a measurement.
{"formula": "AgIrVO6", "space_group": "P-31c", "property": "band gap", "method": {"name": "HSE06, without phonons or spin–orbit coupling", "program": "dft", "known_error": "In our one test on a magnet of a 4d or 5d metal HSE06's gap was about 2 eV wider than the measured one, and in 44 magnetic insulators of 3d metals it missed by 0.7 eV on average."}, "notes": ["Whether the gap is direct is judged in the zone of the magnetic cell, which is twice as large as the crystal's primitive cell and folds its bands.", "HSE06 with spin–orbit coupling isn't set up here for magnets.", "Spin–orbit coupling, which is left out, may change this gap.", "An atomic sphere holds only a third to three quarters of a 4d or 5d ion's spin.", "The remaining notes are on the crystal's structure and ground state.", "Without a U, r²SCAN can turn an insulating oxide or halide with moments into a metal.", "The magnetic orders were compared without spin–orbit coupling, which is strong on Ir, and can change which is lowest.", "r²SCAN can give a metal moments that are too large, or that the real one lacks, and can choose the wrong order."], "caution": "Some of these results are doubtful; see the notes after them.", "structure": {"cell": {"a": 5.063, "c": 9.435}, "sites": [["Ag", "2b", 0, 0, 0], ["Ir", "2c", "1/3", "2/3", 0.25], ["V", "2d", "2/3", "1/3", 0.25], ["O", "12i", 0.0072, 0.3778, 0.6395]], "relaxed_in": "r²SCAN", "starting_structure": "a calculated one from the Alexandria database"}, "values": {"band_gap_eV": 0.41, "gap_type": "indirect", "least_direct_gap_eV": 0.5, "band_gap_with_spin_orbit_eV": null, "sizes_of_the_largest_moments_within_atomic_spheres_μB": {"Ir": 1.05, "O": 0.19}}, "ground_state": {"method": "r²SCAN", "program": "dft", "energy_above_hull_meV_per_atom": 102, "band_gap_eV": 0.0, "band_gap_with_spin_orbit_eV": 0.0, "magnetic_order": "antiferromagnetic"}, "notes_on_the_results": {"notes": ["HSE06 can hold up moments and open a false gap in a compound of a 4d or 5d metal that is really a metal, as many ruthenates and molybdates are.", "The remaining notes are on the crystal's structure and ground state.", "In its magnetic order, a distortion shifts atoms by up to 0.03 Å, which is averaged out in the structure that is given."]}, "run_times": {"this_property": ["HSE06 single point with band energies, 6 runs (36 atoms, 45 k-points, spin-polarised): from 1.9 min (bands at 13 k-points) to 6.8 min (bands at 17 k-points) on 32 vCPUs, summing to 19 min.", "PBEsol+U single point, 5 runs (36 atoms, 12 k-points, spin-polarised): 23 to 43 s each on 4 vCPUs (Intel Xeon), summing to 2.6 min.", "PBEsol+U search for the lowest filling of the orbitals (36 atoms, 12 k-points, spin-polarised, light settings): 81 s on 4 vCPUs (Intel Xeon).", "Together these used 10 vCPU-hours."]}}